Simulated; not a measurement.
{"material": "amorphous Ti₆₅Al₂₉Si₆ oxide", "family": "amorphous high-κ oxides", "design": {"base": "Ti", "second": "Al", "second_percent": 29, "third": "Si", "third_percent": 6, "fourth": null, "fourth_percent": 0, "nitrogen": 0}, "nominal_atomic_percent": {"Al": 10.16, "O": 64.97, "Si": 2.1, "Ti": 22.77}, "method": "The learned potential PET-MAD-S 1.6 cooled 6 melts of about 98 atoms (starting temperature 3100 to 3500 K) at 69 to 77 K/ps, with its pressure corrected to DFT's, to 45% of their starting temperature, and then to 300 K in a few ps. r²SCAN+rVV10 then relaxed each glass's atoms and volume at 0 K. Springs kept the hot anions from pairing. So fast a quench leaves more disorder than a real glass has, and the composition may really crystallise or unmix. VASP then calculated the cells in r²SCAN+rVV10 at one k-point, without spin. A cell counts as relaxed if no force is over 0.15 eV/Å. A learned potential proposes how the ions follow a strain or a field, and directions in which it slides are pinned. That can leave one cell's modulus a fifth too high. The moduli are Voigt's averages, an upper bound. Neighbours are counted within 1.32 times the cation's usual distance to its three nearest anions, and their means are over the cations. The mean bond length averages each kind of bond's median. The formation energy is from the elements' crystals and molecules, whose runs had their own cutoff and k-meshes, with no correction. The electrons' responses are plain r²SCAN's. The spectrum is of independent electrons on a finer mesh, with the empty bands raised by HSE06's shift. Tauc's line is fitted where α is 30,000 to 200,000 per cm, and no gap is given where it ends well below the cells' lowest transitions. The index is at 633 nm, from ε∞ in a finite field, with that spectrum's dispersion.", "check_against_measurements": {"summary": "Against measurements on dense films and bulk glasses of oxides and oxynitrides, this method's mean error, and its root-mean-square error in a change, were: density 1% low and 5% (45 cases); Young's modulus 18% low and 21% (29 cases); index 1% high and 3% (34 cases); dielectric constant κ 3% low and 37% (76 cases); Tauc gap 13% low and 23% (31 cases, and 1 with no value). Over amorphous materials of all sorts, they were 1% high and 2% for 50 bond lengths, and 1% high and 13% for 53 coordination numbers. No formation energy or thermal conductivity was compared.", "properties": {"density": {"bar": "met", "least_change_taken_as_resolved": "12%"}, "Young's modulus": {"bar": "missed, with an error in a change of 21% (23% among films), against a bar of 11% and 64% for predicting no change", "least_change_taken_as_resolved": "26%"}, "refractive index": {"bar": "missed, with an error in a change of 4.1% among films, against a bar of 3.5% and 19% for predicting no change", "least_change_taken_as_resolved": "7%"}, "dielectric constant κ": {"bar": "missed, with an error in a change of 37% (45% among films), against a bar of 15% and 90% for predicting no change", "least_change_taken_as_resolved": "57%"}, "Tauc gap": {"bar": "missed, with an error in a change of 23%, against a bar of 9% and 39% for predicting no change", "least_change_taken_as_resolved": "26%"}, "mean bond length": {"bar": "missed, with an error in a change of 2.7% among films, against a bar of 2% and 22% for predicting no change", "least_change_taken_as_resolved": "4%"}, "mean coordination number": {"bar": "missed, with an error in a change of 13% (15% among films), against a bar of 10% and 69% for predicting no change", "least_change_taken_as_resolved": "17%"}}}, "density_g_per_cm3": {"mean": 3.65, "standard_error": 0.042, "cells": 6}, "youngs_modulus_gpa": {"mean": 126.711, "standard_error": 3.997, "cells": 6}, "refractive_index": {"mean": 2.168, "standard_error": 0.018, "cells": 4}, "static_dielectric_constant": {"mean": 19.323, "standard_error": 0.8, "cells": 4}, "tauc_gap_ev": {"mean": 4.123, "standard_error": 0.045, "cells": 4}, "mean_coordination": {"mean": 5.246, "standard_error": 0.042, "cells": 6}, "mean_bond_length_angstrom": {"mean": 1.893, "standard_error": 0.003, "cells": 6}, "formation_energy_ev_per_atom": {"mean": -3.24, "standard_error": 0.005, "cells": 6}, "reuss_lower_bound_on_youngs_modulus_gpa": 109.134, "neighbours": {"Al": {"O": {"number": 4.933, "median_distance_angstrom": 1.834}}, "O": {"Al": {"number": 0.771, "median_distance_angstrom": 1.834}, "Si": {"number": 0.13, "median_distance_angstrom": 1.636}, "Ti": {"number": 1.927, "median_distance_angstrom": 1.934}}, "Si": {"O": {"number": 4.167, "median_distance_angstrom": 1.636}}, "Ti": {"O": {"number": 5.481, "median_distance_angstrom": 1.934}}}, "spectrum": {"note": "Near and below the gap it includes the defect states that so fast a quench leaves.", "photon_energy_ev": [3.1, 3.6, 4.1, 4.6, 5.1, 5.6, 6.1, 6.6, 7.1], "epsilon_2": [0.0, 0.0, 0.027, 0.745, 2.74, 4.835, 5.377, 5.13, 4.746]}, "notes_on_the_results": {"remarks": ["HSE06's highest filled and lowest empty levels at Γ, which may be a defect's, lie 4.16, 4.29, 4.13, 3.86 eV apart in the cells. It puts the six levels on each side of the gap 1.23 eV further apart, on average, than r²SCAN does.", "Tauc's line is fitted to the cells' mean r²SCAN spectrum of independent electrons, raised by that much, where α is 30,000 to 200,000 cm⁻¹. α first reaches 10,000 cm⁻¹ at 4.25 eV and 100,000 cm⁻¹ at 4.75 eV.", "The cells' own indices are 2.145, 2.203, 2.128, 2.193, and those cells' mean density is 3.642 g/cm³."]}, "run_times": ["melt and quench on the learned potential PET-MAD-S 1.6 (with VASP's single points, to correct its pressure), 6 runs (97 to 100 atoms): 6,734 to 9,759 s each on 4 vCPUs (AMD EPYC).", "r²SCAN+rVV10 relaxation in VASP, 6 runs (97 to 100 atoms): 472 to 3,195 s each on 16 vCPUs (AMD EPYC).", "r²SCAN response to a field in VASP, 4 runs (97 to 100 atoms): 689 to 1,805 s each on 16 vCPUs (AMD EPYC, Intel Xeon).", "r²SCAN+rVV10 force constants in VASP, 4 runs (97 to 100 atoms): 373 to 1,652 s each on 16 vCPUs (AMD EPYC, Intel Xeon).", "r²SCAN+rVV10 elastic constants in VASP, 6 runs (97 to 100 atoms): 976 to 4,499 s each on 16 vCPUs (AMD EPYC).", "HSE06 levels in VASP, 4 runs (97 to 100 atoms): 116 to 363 s each on 16 vCPUs (AMD EPYC, Intel Xeon).", "r²SCAN optical spectrum in VASP, 4 runs (97 to 100 atoms): 541 to 899 s each on 16 vCPUs (AMD EPYC)."]}